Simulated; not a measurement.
{"formula": "C9H10HoNO9", "space_group": "P-1", "property": "electric field gradients and quadrupole couplings", "method": {"name": "r²SCAN+rVV10", "program": "our DFT code", "known_error": "In our tests on 74 crystals, 83 quadrupole couplings of various elements lay typically 10% from the measured ones, and within 25% four times in five, though small ones can be far off."}, "notes": ["The gradients are for atoms at rest. Vzz is the tensor's principal value of largest size. A coupling is the size of eQVzz/h, for the isotope's tabulated quadrupole moment Q (Stone, IAEA, INDC(NDS)-0833, 2021). A site's number counts its element's sites in the structure's order.", "Our tests had no ²H, and no ¹⁴N in a molecule. Where water or a CH₃, NH₃ or NH₄ group turns, a measured coupling is an average, and can be far smaller.", "Any hyperfine field from the 4f moments of Ho is left out.", "The remaining notes are on the crystal's structure and ground state.", "Ho is calculated as trivalent, with its 4f electrons held in the core, so their moment and levels are left out. Its PAW file is pslibrary's, regenerated with an added f projector that was set by agreement with VASP.", "The gap in r²SCAN+rVV10 is usually too narrow, but the 4f levels that are left out, above all Pr's and Tb's, can really lie inside a wide gap, and make the real one narrower still."], "caution": "Some of these results are doubtful; see the notes after them.", "values": {"sites": {"N": {"Vzz_1e21_V_per_m2": -4.05, "asymmetry": 0.53, "Vzz_axis": "at 90° to the line to its nearest atom, an H", "isotope": "14N", "quadrupole_coupling_size_MHz": 2.0, "highest_NQR_line_MHz": 1.77}, "H1": {"Vzz_1e21_V_per_m2": 3.26, "asymmetry": 0.14, "isotope": "2H", "quadrupole_coupling_size_MHz": 0.225, "highest_NQR_line_MHz": 0.177}, "H2": {"Vzz_1e21_V_per_m2": 2.78, "asymmetry": 0.05, "isotope": "2H", "quadrupole_coupling_size_MHz": 0.192, "highest_NQR_line_MHz": 0.146}, "H3": {"Vzz_1e21_V_per_m2": 2.95, "asymmetry": 0.16, "isotope": "2H", "quadrupole_coupling_size_MHz": 0.204, "highest_NQR_line_MHz": 0.161}, "H4": {"Vzz_1e21_V_per_m2": 2.95, "asymmetry": 0.16, "isotope": "2H", "quadrupole_coupling_size_MHz": 0.204, "highest_NQR_line_MHz": 0.161}, "H5": {"Vzz_1e21_V_per_m2": 2.81, "asymmetry": 0.04, "isotope": "2H", "quadrupole_coupling_size_MHz": 0.194, "highest_NQR_line_MHz": 0.148}, "H6": {"Vzz_1e21_V_per_m2": 2.72, "asymmetry": 0.05, "isotope": "2H", "quadrupole_coupling_size_MHz": 0.188, "highest_NQR_line_MHz": 0.144}, "H7": {"Vzz_1e21_V_per_m2": 2.83, "asymmetry": 0.06, "isotope": "2H", "quadrupole_coupling_size_MHz": 0.196, "highest_NQR_line_MHz": 0.15}, "H8": {"Vzz_1e21_V_per_m2": 2.91, "asymmetry": 0.08, "isotope": "2H", "quadrupole_coupling_size_MHz": 0.201, "highest_NQR_line_MHz": 0.155}, "H9": {"Vzz_1e21_V_per_m2": 3.15, "asymmetry": 0.16, "isotope": "2H", "quadrupole_coupling_size_MHz": 0.218, "highest_NQR_line_MHz": 0.172}, "H10": {"Vzz_1e21_V_per_m2": 4.25, "asymmetry": 0.1, "isotope": "2H", "quadrupole_coupling_size_MHz": 0.294, "highest_NQR_line_MHz": 0.227}, "Ho": {"Vzz_1e21_V_per_m2": null}, "C1": {"Vzz_1e21_V_per_m2": 3.78, "asymmetry": 0.27}, "C2": {"Vzz_1e21_V_per_m2": 3.71, "asymmetry": 0.32}, "C3": {"Vzz_1e21_V_per_m2": 1.16, "asymmetry": 0.39}, "C4": {"Vzz_1e21_V_per_m2": -2.77, "asymmetry": 0.86}, "C5": {"Vzz_1e21_V_per_m2": -3.33, "asymmetry": 0.65}, "C6": {"Vzz_1e21_V_per_m2": 2.23, "asymmetry": 0.46}, "C7": {"Vzz_1e21_V_per_m2": 1.91, "asymmetry": 0.19}, "C8": {"Vzz_1e21_V_per_m2": 3.54, "asymmetry": 0.32}, "C9": {"Vzz_1e21_V_per_m2": 3.83, "asymmetry": 0.31}, "O1": {"Vzz_1e21_V_per_m2": -11.0, "asymmetry": 0.66, "isotope": "17O", "quadrupole_coupling_size_MHz": 6.82, "highest_NQR_line_MHz": 1.91}, "O2": {"Vzz_1e21_V_per_m2": -12.4, "asymmetry": 0.38, "isotope": "17O", "quadrupole_coupling_size_MHz": 7.65, "highest_NQR_line_MHz": 2.24}, "O3": {"Vzz_1e21_V_per_m2": -13.3, "asymmetry": 0.71, "isotope": "17O", "quadrupole_coupling_size_MHz": 8.23, "highest_NQR_line_MHz": 2.28}, "O4": {"Vzz_1e21_V_per_m2": 11.9, "asymmetry": 0.94, "isotope": "17O", "quadrupole_coupling_size_MHz": 7.39, "highest_NQR_line_MHz": 1.97}, "O5": {"Vzz_1e21_V_per_m2": -11.9, "asymmetry": 0.5, "isotope": "17O", "quadrupole_coupling_size_MHz": 7.36, "highest_NQR_line_MHz": 2.11}, "O6": {"Vzz_1e21_V_per_m2": -11.1, "asymmetry": 0.72, "isotope": "17O", "quadrupole_coupling_size_MHz": 6.88, "highest_NQR_line_MHz": 1.91}, "O7": {"Vzz_1e21_V_per_m2": -13.1, "asymmetry": 0.63, "isotope": "17O", "quadrupole_coupling_size_MHz": 8.13, "highest_NQR_line_MHz": 2.28}, "O8": {"Vzz_1e21_V_per_m2": -14.0, "asymmetry": 0.82, "isotope": "17O", "quadrupole_coupling_size_MHz": 8.68, "highest_NQR_line_MHz": 2.36}, "O9": {"Vzz_1e21_V_per_m2": -13.0, "asymmetry": 0.51, "isotope": "17O", "quadrupole_coupling_size_MHz": 8.05, "highest_NQR_line_MHz": 2.31}}}, "structure": {"cell": {"a": 7.155, "b": 8.399, "c": 10.31, "alpha": 106.22, "beta": 98.81, "gamma": 94.37}, "sites": [["N", "2i", 0.1751, 0.0456, 0.4164], ["H", "2i", 0.0248, 0.6405, 0.6343], ["H", "2i", 0.0317, 0.7373, 0.2618], ["H", "2i", 0.1041, 0.0446, 0.3218], ["H", "2i", 0.1627, 0.501, 0.6127], ["H", "2i", 0.1779, 0.6351, 0.3599], ["H", "2i", 0.2757, 0.7379, 0.2525], ["H", "2i", 0.3381, 0.3197, 0.727], ["H", "2i", 0.3403, 0.7879, 0.5881], ["H", "2i", 0.4188, 0.453, 0.1011], ["H", "2i", 0.4013, 0.3455, 0.198], ["Ho", "2i", 0.2613, 0.7424, 0.9075], ["C", "2i", 0.0319, -0.0011, 0.0743], ["C", "2i", 0.0884, 0.4622, 0.0245], ["C", "2i", 0.1733, 0.7433, 0.3216], ["C", "2i", 0.2133, 0.1999, 0.5141], ["C", "2i", 0.2203, 0.8997, 0.4385], ["C", "2i", 0.3042, 0.2015, 0.6469], ["C", "2i", 0.3072, 0.9026, 0.5674], ["C", "2i", 0.3475, 0.0552, 0.6724], ["C", "2i", 0.4361, 0.0574, 0.8153], ["O", "2i", 0.0544, 0.9199, 0.8365], ["O", "2i", 0.066, 0.3591, 0.0886], ["O", "2i", 0.1357, 0.6023, 0.6805], ["O", "2i", 0.1651, 0.3273, 0.4817], ["O", "2i", 0.1651, 0.9166, 0.096], ["O", "2i", 0.2432, 0.5137, -0.0043], ["O", "2i", 0.4464, 0.918, 0.8382], ["O", "2i", 0.5049, 0.5876, 0.8292], ["O", "2i", 0.4948, 0.1966, 0.902]], "relaxed_in": "r²SCAN+rVV10", "starting_structure": "a measured one from the Crystallography Open Database"}, "ground_state": {"method": "r²SCAN+rVV10", "program": "our DFT code", "energy_above_hull_meV_per_atom": 114, "magnetic_order_without_4f_moments": "none"}, "notes_on_the_results": {"notes": ["In 10²¹ V/m², Vzz comes out as +4.67 (asymmetry 0.09) at Ho. That isn't given as a value, since the 4f electrons are frozen as a round shell, which leaves out their own gradient.", "By Löwdin's projections, N's p orbital along the axis of Vzz holds 1.48 electrons, and the two across it 1.26 each on average. These counts move charge from anions to cations, so they compare only between sites with like neighbours, and to about 0.03 electron. In our tests such counts followed large changes of a gradient, but not always those of about 10%.", "Where the asymmetry is near 1, Vzz's sign and axis say little.", "The remaining notes are on the crystal's structure and ground state.", "Its volume ends 8% smaller than in the measured structure from which it began. The calculation leaves out thermal and zero-point expansion."]}, "run_times": {"this_property": ["Our DFT code, r²SCAN+rVV10 single point with electric field gradients (60 atoms, 72 k-points): 38 s on 16 vCPUs (AMD EPYC).", "Our DFT code, r²SCAN+rVV10 single point (60 atoms, 72 k-points): 60 s on 16 vCPUs (AMD EPYC).", "Together these used 26 vCPU-minutes."]}}